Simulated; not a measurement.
{"formula": "Sr3ZnIn", "space_group": "Cmcm", "property": "optical response and colour of a metal", "method": {"name": "r²SCAN", "program": "dft", "known_error": "In our tests on 21 metals, its reflectance near 633 nm missed the measured one by 4 percentage points in the median, but by 19 to 28 in copper, TiN and AuAl₂, and in an earlier test by 38 in VN."}, "notes": ["The spectrum is that of independent particles, without local fields or spin–orbit coupling. The free electrons' damping isn't calculated, but taken as 0.1 eV. The transitions between bands are smeared by 0.1 eV, and their lifetimes, which would smooth peaks and dips, are left out.", "A reflectance is a flat surface's at normal incidence, and the colour is that of its mirror reflection in daylight. They and ε are means over polarisations. The film is free-standing and has that mean ε, and the sunlight is AM1.5G. The sphere is far smaller than the wavelength, and a value for a range is a mean over photon energy. The dip is the lowest clear local minimum from 390 to 750 nm, and its place is only rough.", "Local fields would change ε most for light polarised perpendicular to its layers.", "The lowest plasmon is taken as the first energy at which ε₁ rises through zero with an ε₂ under 2, or under 5 if that zero is sharp. The strongest peak of energy loss can lie far higher. Over 8 eV ε₁ often grazes zero, so the plasmon can be many eV wide, and another zero could have counted. Its energy hasn't been tested against measurement."], "values": {"unscreened_plasma_energy_of_free_electrons_eV": 2.61, "least_unscreened_plasma_energy_over_polarisations_eV": 2.48, "polarisation_of_plasmon_and_onset": "along b", "lowest_plasmon_eV": 9.27, "interband_onset_eV": null, "reflectance_percent": {"450 nm": 58, "550 nm": 56, "633 nm": 64, "650 nm": 65}, "permittivity_at_633_nm": {"ε1": -7.9, "ε2": 9.0}, "dip_in_reflectance": {"wavelength_nm": 510, "reflectance_percent": 50}, "interband_ε2": {"0.5 eV": 82, "0.75 eV": 53, "1 eV": 29, "1.25 eV": 19, "1.5 eV": 16, "2 eV": 8.5, "3 eV": 4.1, "5 eV": 3.6}, "plasmonic_quality_−ε1/ε2_at_633_nm": 0.88, "colour_CIELAB": {"L*": 80, "a*": 8, "b*": 1, "C*": 8}, "sunlight_absorbed_by_an_opaque_piece_percent": 36, "daylight_through_a_10_nm_film_percent": 46, "width_of_hyperbolic_range_eV": 0.0, "absorption_of_a_small_sphere_in_water_um2_per_um3": {"400 to 700 nm": 40, "700 to 1350 nm": 6.6}, "mean_interband_ε2_from_800_to_2500_nm": 37}, "structure": {"cell": {"a": 5.713, "b": 22.281, "c": 5.712}, "sites": [["Sr", "4c", 0, 0.0764, 0.25], ["Sr", "4c", 0, 0.2494, 0.25], ["Sr", "4c", 0, 0.4222, 0.25], ["Zn", "4c", 0, 0.6605, 0.25], ["In", "4c", 0, 0.8397, 0.25]], "relaxed_in": "r²SCAN", "starting_structure": "a calculated one from the Alexandria database"}, "ground_state": {"method": "r²SCAN", "program": "dft", "energy_above_hull_meV_per_atom": 40, "magnetic_order": "none"}, "notes_on_the_results": {"notes": ["The free electrons' plasma energy is 2.61 eV (2.5 along a, 2.8 along b and 2.5 along c). The plasmon is given for light polarised along b, where the crystal conducts best. That polarisation's ε₁ first rises through zero at 4.15 eV, but with an ε₂ of 3.4 that is too damped to count as a plasmon. With such a loss a zero counts only if its width is under a fifth of its energy, and this one's width is more than that energy. The lowest zero that is sharp, or has little loss, is the plasmon at 9.27 eV.", "Up to 8 eV, the mean ε₂ of the transitions between bands has a local peak of 4.0 at 4.6 eV. For light polarised along b, the ε₂ of the transitions between bands is already over 1 at 0.3 eV, the lowest energy that is looked at, so no onset is given. A clear window, in which it stays under 1 just above the plasmon, is looked for only where the plasmon lies under 5 eV.", "Between 0.5 and 5 eV, a small sphere of it in water absorbs with its most prominent peak at 3.20 eV, where its cross-section for each volume is 100 μm² per μm³ and ε is −2.9 + 2.9i for the polarisation that absorbs most. The sphere's plasmon needs ε₁ near −3.5 and a small ε₂.", "From 4.15 eV to 4.36 eV, ε₁ is negative for one polarisation and positive for another, and that is the widest of several such stretches. But to count as hyperbolic it has to be larger in size than ε₂ in both, and no such range is 0.05 eV wide. Within that stretch it comes nearest at 4.24 eV, where ε is −0.66 + 3.8i along a, 0.11 + 3.6i along b and −0.58 + 3.8i along c."]}, "run_times": {"this_property": ["r²SCAN single point with independent-particle optics (10 atoms, 160 k-points, 126 empty bands, k·p interpolation between the k-points): 56 min on 4 vCPUs (AMD EPYC)."]}}